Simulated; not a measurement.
{"formula": "NdEr3S6", "space_group": "P2_1/m", "property": "phonon spectrum", "method": {"name": "harmonic phonons by finite displacements in r²SCAN", "program": "Our DFT code for the forces and phonopy 4.13 for the interpolation, with our own scripts for the force constants and sums", "known_error": "In our tests of r²SCAN on insulators without moments, the highest optical frequency at Γ, without any longitudinal shift, was typically 1.3% from the measured one (91 crystals) and the entropy at 298 K 1.2% (62), with nine in ten within about 6 and 4%, but one soft polar mode was 30% too low."}, "notes": ["The force constants are from frozen waves at 8 distinct wavevectors, on a superlattice that is at least 7 Å across.", "The LO–TO splitting is from Born charges and ε∞ found by perturbation theory in our DFT code with r²SCAN.", "The optical frequencies at Γ are without the shift of the longitudinal modes.", "On a superlattice under 10 Å across the displacements may be off by 5% or more, since it has few of the long waves on which they rest.", "The sums over the modes are given whether or not the crystal survives to each temperature, and leave out anharmonicity and thermal expansion.", "The sums also lack the part of the 4f electrons that are held in the core.", "An instability between the calculated wavevectors could be missed, as could a weak one to a uniform strain.", "The Debye temperature is that of a Debye spectrum with the same mean frequency, and can lie far from the usual one, which rests on the sound waves.", "The dispersion's lines are in the reciprocal axes of the conventional cell, and run from Γ up to the wave that doubles the primitive cell. A point with * is interpolated, which is least sure for the lowest branches, and can make a real mode imaginary. At ζ = 0 the longitudinal modes have their shift for that direction. On a superlattice under 10 Å across, a low mode with * can be off by half or more, as one was in our test of HfVGe.", "Wavevectors q are in the reciprocal axes of the conventional cell.", "Our tests of these vibrations against measurement had no crystal with a partly filled 4f shell in the core.", "The remaining notes are on the crystal's structure and ground state.", "Nd and Er are calculated as trivalent, with their 4f electrons held in the core, so those moments and levels are left out. Their PAW files are pslibrary's, regenerated with an added f projector that was set by agreement with VASP.", "The gap in r²SCAN is typically 20 to 30% too narrow, by our tests."], "values": {"has_imaginary_modes": false, "highest_frequency_cm-1": 354, "optical_frequencies_at_gamma_cm-1": [43, 59, 62, 62, 65, 67, 70, 71, 72, 76, 80, 82, 98, 101, 114, 118, 126, 126, 127, 134, 151, 175, 179, 182, 188, 188, 199, 203, 204, 205, 210, 216, 218, 219, 222, 223, 227, 229, 230, 234, 237, 247, 249, 250, 252, 253, 257, 267, 282, 289, 296, 300, 307, 310, 337, 338, 349], "highest_longitudinal_frequency_at_gamma_cm-1": 354, "frequencies_at_zone_boundary_cm-1": {"q = (1/2, 0, 0)": [28, 34, 35, 41, 57, 58, 58, 61, 68, 71, 72, 73, 77, 78, 79, 91, 96, 98, 124, 125, 134, 135, 141, 146, 173, 174, 187, 190, 195, 196, 199, 200, 212, 216, 216, 219, 219, 222, 228, 230, 233, 235, 235, 240, 248, 250, 252, 258, 258, 270, 271, 289, 294, 299, 302, 305, 320, 338, 342, 348], "q = (0, 0, 1/2)": [35, 35, 36, 40, 47, 58, 66, 69, 70, 71, 74, 74, 75, 80, 82, 82, 88, 96, 116, 122, 138, 139, 142, 143, 176, 178, 186, 189, 195, 198, 203, 207, 211, 211, 216, 218, 222, 224, 225, 226, 228, 231, 240, 243, 247, 250, 251, 252, 267, 268, 278, 284, 293, 297, 299, 301, 325, 335, 349, 352], "q = (1/2, 0, 1/2)": [37, 40, 46, 46, 50, 59, 61, 62, 63, 69, 71, 74, 75, 82, 84, 84, 102, 104, 109, 112, 133, 139, 141, 152, 172, 181, 185, 188, 189, 197, 205, 205, 208, 210, 216, 216, 219, 223, 225, 226, 231, 234, 237, 246, 247, 251, 252, 258, 262, 274, 274, 287, 290, 295, 305, 306, 325, 334, 344, 349], "q = (1/2, 1/2, 1/2)": [67, 67, 73, 73, 74, 74, 78, 78, 84, 84, 91, 91, 98, 98, 101, 101, 118, 118, 134, 134, 138, 138, 160, 160, 172, 172, 194, 194, 206, 206, 211, 211, 214, 214, 218, 218, 226, 226, 235, 235, 242, 242, 249, 249, 254, 254, 267, 267, 268, 268, 276, 276, 287, 287, 306, 306, 308, 308, 321, 321], "q = (0, 1/2, 0)": [68, 68, 74, 74, 75, 75, 78, 78, 86, 86, 89, 89, 94, 94, 100, 100, 118, 118, 134, 134, 149, 149, 152, 152, 172, 172, 192, 192, 207, 207, 209, 209, 218, 218, 222, 222, 226, 226, 234, 234, 239, 239, 246, 246, 255, 255, 262, 262, 269, 269, 282, 282, 288, 288, 303, 303, 311, 311, 319, 319], "q = (0, 1/2, 1/2)": [68, 68, 72, 72, 75, 75, 77, 77, 86, 86, 92, 92, 93, 93, 100, 100, 122, 122, 131, 131, 143, 143, 157, 157, 172, 172, 193, 193, 205, 205, 213, 213, 215, 215, 219, 219, 228, 228, 234, 234, 242, 242, 247, 247, 256, 256, 260, 260, 270, 270, 278, 278, 288, 288, 306, 306, 310, 310, 320, 320], "q = (1/2, 1/2, 0)": [69, 69, 74, 74, 75, 75, 82, 82, 85, 85, 88, 88, 92, 92, 100, 100, 122, 122, 130, 130, 144, 144, 157, 157, 171, 171, 193, 193, 208, 208, 210, 210, 213, 213, 222, 222, 228, 228, 233, 233, 242, 242, 244, 244, 253, 253, 265, 265, 275, 275, 277, 277, 286, 286, 305, 305, 308, 308, 321, 321]}, "dispersion_cm-1": {"(ζ, 0, 0)": {"ζ = 0": [0, 0, 0, 43, 59, 62, 62, 65, 67, 70, 71, 72, 76, 80, 82, 98, 101, 114, 119, 126, 126, 127, 134, 151, 175, 179, 187, 188, 194, 199, 203, 204, 205, 216, 217, 219, 222, 223, 224, 229, 230, 233, 237, 247, 249, 249, 250, 252, 257, 267, 280, 287, 294, 296, 303, 307, 319, 338, 342, 349], "ζ = 1/4*": [17, 19, 37, 40, 53, 56, 58, 60, 67, 72, 73, 75, 77, 80, 82, 92, 98, 106, 122, 125, 131, 133, 135, 150, 173, 178, 188, 189, 194, 199, 199, 202, 209, 216, 218, 218, 220, 222, 228, 230, 230, 234, 235, 243, 247, 250, 252, 256, 257, 267, 278, 288, 293, 299, 302, 306, 320, 338, 342, 348], "ζ = 1/2": [28, 34, 35, 41, 57, 58, 58, 61, 68, 71, 72, 73, 77, 78, 79, 91, 96, 98, 124, 125, 134, 135, 141, 146, 173, 174, 187, 190, 195, 196, 199, 200, 212, 216, 216, 219, 219, 222, 228, 230, 233, 235, 235, 240, 248, 250, 252, 258, 258, 270, 271, 289, 294, 299, 302, 305, 320, 338, 342, 348]}, "(0, ζ, 0)": {"ζ = 0": [0, 0, 0, 43, 59, 62, 62, 65, 67, 70, 71, 72, 76, 80, 82, 98, 101, 114, 118, 126, 126, 127, 134, 151, 175, 179, 182, 188, 199, 203, 204, 205, 210, 216, 217, 219, 220, 223, 227, 229, 230, 234, 237, 247, 247, 249, 252, 253, 257, 267, 282, 289, 296, 300, 307, 310, 311, 337, 338, 349], "ζ = 1/4*": [46, 48, 65, 66, 70, 71, 79, 80, 85, 89, 91, 93, 96, 96, 102, 102, 112, 113, 123, 125, 128, 133, 134, 137, 170, 177, 186, 192, 197, 209, 210, 212, 215, 218, 222, 223, 225, 228, 229, 231, 232, 240, 242, 246, 250, 257, 258, 260, 269, 270, 272, 285, 287, 296, 299, 303, 308, 325, 325, 331], "ζ = 1/2": [68, 68, 74, 74, 75, 75, 78, 78, 86, 86, 89, 89, 94, 94, 100, 100, 118, 118, 134, 134, 149, 149, 152, 152, 172, 172, 192, 192, 207, 207, 209, 209, 218, 218, 222, 222, 226, 226, 234, 234, 239, 239, 246, 246, 255, 255, 262, 262, 269, 269, 282, 282, 288, 288, 303, 303, 311, 311, 319, 319]}, "(0, 0, ζ)": {"ζ = 0": [0, 0, 0, 43, 59, 62, 62, 65, 67, 70, 71, 72, 76, 80, 82, 98, 101, 114, 119, 126, 126, 127, 135, 151, 175, 180, 187, 188, 196, 199, 203, 205, 208, 216, 217, 218, 219, 222, 223, 229, 230, 230, 237, 247, 249, 250, 252, 253, 257, 267, 282, 287, 292, 296, 301, 307, 314, 338, 349, 354], "ζ = 1/4*": [19, 20, 38, 42, 53, 53, 60, 66, 67, 71, 72, 75, 78, 81, 82, 92, 98, 104, 115, 122, 130, 134, 142, 148, 175, 179, 187, 189, 195, 200, 201, 208, 208, 213, 217, 219, 219, 222, 225, 227, 229, 231, 238, 246, 247, 250, 251, 252, 263, 268, 280, 286, 292, 297, 300, 303, 320, 337, 349, 353], "ζ = 1/2": [35, 35, 36, 40, 47, 58, 66, 69, 70, 71, 74, 74, 75, 80, 82, 82, 88, 96, 116, 122, 138, 139, 142, 143, 176, 178, 186, 189, 195, 198, 203, 207, 211, 211, 216, 218, 222, 224, 225, 226, 228, 231, 240, 243, 247, 250, 251, 252, 267, 268, 278, 284, 293, 297, 299, 301, 325, 335, 349, 352]}}, "density_of_states": {"bin_width_cm-1": 20, "percent_of_modes": [0, 1, 3, 11, 9, 6, 7, 3, 3, 5, 10, 12, 8, 7, 6, 5, 4, 1]}, "mean_frequency_cm-1": 186, "mean_frequency_by_element_cm-1": {"Nd": 111, "Er": 106, "S": 238}, "debye_temperature_of_the_mean_frequency_K": 356, "widest_gap_cm-1": 9, "branch_groups": [{"branches": 24, "range_cm-1": [0, 160], "kinetic_energy_percent": {"Er": 68, "Nd": 23}}, {"branches": 36, "range_cm-1": [169, 354], "kinetic_energy_percent": {"S": 94}}], "zero_point_energy_meV_per_atom": 34.5, "vibrational_free_energy_meV_per_atom": {"50 K": 34, "100 K": 30, "200 K": 13, "298 K": -16, "600 K": -145, "1000 K": -375}, "vibrational_entropy_J_per_K_mol_atoms": {"50 K": 3.4, "100 K": 10.6, "200 K": 23.1, "298 K": 32.0, "600 K": 48.7, "1000 K": 61.3}, "isochoric_heat_capacity_J_per_K_mol_atoms": {"50 K": 6.6, "100 K": 14.4, "200 K": 21.1, "298 K": 23.1, "600 K": 24.5, "1000 K": 24.8}, "isochoric_specific_heat_at_298_K_J_per_g_K": 0.275, "mean_on_site_force_constant_N_per_m": {"Nd": 119, "Er": 140, "S": 113}, "rms_displacement_along_one_axis_at_298_K_Å": {"Nd": 0.08, "Er": 0.084, "S": 0.085}, "rms_displacement_along_one_axis_at_0_K_Å": {"Nd": 0.035, "Er": 0.034, "S": 0.05}, "rms_displacement_by_axis_at_298_K_Å": {"Nd": {"a": 0.082, "b": 0.075, "c": 0.083}, "Er": {"a": 0.088, "b": 0.081, "c": 0.083}, "S": {"a": 0.085, "b": 0.085, "c": 0.084}}}, "structure": {"cell": {"a": 10.992, "b": 3.952, "c": 11.262, "beta": 108.85}, "sites": [["Nd", "2e", 0.0492, 0.25, 0.1952], ["Er", "2e", 0.1614, 0.25, 0.5868], ["Er", "2e", 0.4412, 0.25, 0.3328], ["Er", "2e", 0.6801, 0.25, 0.0019], ["S", "2e", 0.1186, 0.25, 0.9635], ["S", "2e", 0.3944, 0.25, 0.5584], ["S", "2e", 0.4777, 0.25, 0.1117], ["S", "2e", 0.7343, 0.25, 0.7719], ["S", "2e", 0.8027, 0.25, 0.2513], ["S", "2e", 0.9182, 0.25, 0.5932]], "relaxed_in": "r²SCAN", "starting_structure": "a calculated one from the Materials Project"}, "ground_state": {"method": "r²SCAN", "program": "our DFT code", "energy_above_hull_meV_per_atom": 0, "magnetic_order_without_4f_moments": "none"}, "notes_on_the_results": {"notes": ["The zone's boundary is listed only where a wave doubles the cell. The softest mode there has 57% of its kinetic energy on Er, 22% on Nd and 21% on S, and moves the atoms mostly along b."]}, "run_times": {"this_property": ["Our DFT code, r²SCAN single point, 161 runs: from 15 s (20 atoms, 64 k-points) to 62 s (40 atoms, 32 k-points) on 16 vCPUs (AMD EPYC), summing to 1.8 h.", "Our DFT code, r²SCAN DFPT permittivity and Born charges with their ground state (20 atoms, 48 k-points, 336-point k-mesh for the field's response in a reduced basis): 9.8 min on 16 vCPUs (AMD EPYC).", "phonopy, phonon spectrum and thermal properties from given force constants (20 atoms): 6 s on 4 vCPUs (AMD EPYC).", "phonopy, phonon density of states from given force constants (20 atoms): 3 s on 4 vCPUs (AMD EPYC).", "phonopy, phonon dispersion from given force constants (20 atoms): 2 s on 4 vCPUs (AMD EPYC).", "Together these used 32 vCPU-hours."]}}